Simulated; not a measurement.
{"formula": "C19H17N", "space_group": "P2_1", "property": "relaxed structure and formation energy", "method": {"name": "r²SCAN+rVV10", "program": "dft", "known_error": "On molecular and organic crystals with hydrogen in our tests, none with a Hubbard U, it put 14 formation energies 0.1 eV per atom below their measured enthalpies, and made volumes 5% too small, on average. Its competing phases and elements may have used any of our builds. Put on one zero, their energies agreed within 0.13 meV per atom in nine of ten, but about one magnetic run in fifty ended in another state."}, "notes": ["The hull is built from a list of measured and predicted phases of these elements, in the same method. Most of those were relaxed by a learned potential and then loosely by DFT, which in a few left the potential's cell as it was.", "The formation energy leaves out zero-point energy, which matters with so much hydrogen.", "The cohesive energy is relative to free atoms, and not to free molecules.", "An organic compound can lie far above the hull and still keep, since its bonds change only over high barriers.", "The groups are judged by their atoms' distances, and leave out bonds to metals.", "A label such as C1 counts that element's sites, in the structure's order.", "The formation energy is relative to graphite, H₂ molecules and N₂ molecules.", "Our list of phases has no other structure of this formula, so none was compared.", "In a crystal of molecules, the gap in r²SCAN+rVV10 was typically 35 to 45% narrower than by G₀W₀ in our tests."], "structure": {"cell": {"a": 7.96, "b": 7.621, "c": 11.265, "beta": 97.21}, "sites": [["C", "2a", 0.0474, 0, 0.3981], ["C", "2a", 0.0558, 0.8514, 0.321], ["C", "2a", 0.0954, 0.2982, 0.75], ["C", "2a", 0.1088, 0.588, 0.6002], ["C", "2a", 0.1069, 0.9124, -0.0002], ["C", "2a", 0.1521, 0.8532, 0.8911], ["C", "2a", 0.1729, 0.4415, 0.3157], ["C", "2a", 0.1943, 0.0543, 0.473], ["C", "2a", 0.2145, 0.7645, 0.3193], ["C", "2a", 0.2456, 0.3856, 0.7454], ["C", "2a", 0.2165, 0.0208, 0.0726], ["C", "2a", 0.2253, 0.6, 0.2452], ["C", "2a", 0.2527, 0.5316, 0.6695], ["C", "2a", 0.3028, 0.9074, 0.8533], ["C", "2a", 0.3449, 0.9683, 0.4694], ["C", "2a", 0.3549, 0.8255, 0.3913], ["C", "2a", 0.3713, 0.0688, 0.0374], ["C", "2a", 0.4145, 0.0149, 0.9265], ["C", "2a", 0.422, 0.5651, 0.1104], ["H", "2a", -0.0122, 0.8718, 0.0286], ["H", "2a", 0.0432, 0.4549, 0.3366], ["H", "2a", 0.0702, 0.7642, 0.8357], ["H", "2a", 0.0944, 0.1852, 0.8081], ["H", "2a", 0.113, 0.7003, 0.5415], ["H", "2a", 0.1394, 0.6123, 0.1613], ["H", "2a", 0.1831, 0.3211, 0.2647], ["H", "2a", 0.1832, 0.0639, 0.1583], ["H", "2a", 0.1853, 0.1642, 0.5332], ["H", "2a", 0.257, 0.4301, 0.3996], ["H", "2a", 0.3597, 0.3403, 0.7993], ["H", "2a", 0.3376, 0.8658, 0.7677], ["H", "2a", 0.3723, 0.598, 0.6653], ["H", "2a", 0.3218, 0.6005, 0.0378], ["H", "2a", 0.457, 1.0083, 0.5279], ["H", "2a", 0.4591, 0.1498, 0.0951], ["H", "2a", 0.4754, 0.7609, 0.3879], ["N", "2a", 0.3969, 0.5659, 0.2196]], "relaxed_in": "r²SCAN+rVV10", "before_relaxation": {"source": "a measured one from the Crystallography Open Database", "space_group": "P2_1", "cell": {"a": 8.076, "b": 7.787, "c": 11.776, "beta": 95.03}, "sites": [["C", "2a", 0.0608, 0, 0.3985], ["C", "2a", 0.066, 0.855, 0.3258], ["C", "2a", 0.0826, 0.3085, 0.7394], ["C", "2a", 0.091, 0.5907, 0.5989], ["C", "2a", 0.1191, 0.9327, 0.007], ["C", "2a", 0.1558, 0.8806, 0.9018], ["C", "2a", 0.1713, 0.4495, 0.3128], ["C", "2a", 0.2046, 0.0481, 0.4672], ["C", "2a", 0.2202, 0.7643, 0.3218], ["C", "2a", 0.2257, 0.3981, 0.7333], ["C", "2a", 0.2278, 0.031, 0.0726], ["C", "2a", 0.2278, 0.6056, 0.2483], ["C", "2a", 0.2301, 0.5409, 0.6627], ["C", "2a", 0.3027, 0.9291, 0.8606], ["C", "2a", 0.3473, 0.9597, 0.4628], ["C", "2a", 0.3561, 0.8189, 0.3888], ["C", "2a", 0.3798, 0.0772, 0.0335], ["C", "2a", 0.4167, 0.0275, 0.9258], ["C", "2a", 0.4226, 0.5745, 0.1159], ["H", "2a", 0.0187, 0.9007, 0.034], ["H", "2a", 0.0599, 0.4676, 0.3328], ["H", "2a", 0.0812, 0.8119, 0.8577], ["H", "2a", 0.0822, 0.2141, 0.7878], ["H", "2a", 0.095, 0.6866, 0.5522], ["H", "2a", 0.1547, 0.6209, 0.1781], ["H", "2a", 0.1743, 0.3495, 0.2654], ["H", "2a", 0.2011, 0.0679, 0.1439], ["H", "2a", 0.2011, 0.1416, 0.5161], ["H", "2a", 0.2442, 0.4332, 0.3809], ["H", "2a", 0.3217, 0.3638, 0.7767], ["H", "2a", 0.3255, 0.8952, 0.7879], ["H", "2a", 0.3285, 0.602, 0.6593], ["H", "2a", 0.3363, 0.6083, 0.0631], ["H", "2a", 0.4412, 0.9922, 0.5092], ["H", "2a", 0.456, 0.1412, 0.0797], ["H", "2a", 0.4567, 0.7619, 0.3856], ["N", "2a", 0.3971, 0.571, 0.2194]]}}, "values": {"formation_energy_eV_per_atom": -0.003, "energy_above_hull_meV_per_atom": 158, "cohesive_energy_eV_per_atom": 5.17, "band_gap_eV": 2.92, "gap_is_direct": true, "least_direct_gap_eV": 2.92, "density_g_per_cm3": 1.27, "volume_Å3_per_atom": 9.16, "magnetic_order": "none", "covalent_groups_of_non_metals_per_formula_unit": {"C19H17N": 1}, "dimensions_of_bonding": 0, "is_polar": true, "nearest_neighbours_Å": {"C–H": 1.08, "C–N": 1.27, "C–C": 1.37}, "neighbours": {"C1, C2, C9 and C18": "3 C at 1.38 to 1.51 Å", "C3, C4, C5, C6, C8, C10, C11, C13, C14, C15, C16 and C17": "1 H at 1.08 to 1.09 Å and 2 C at 1.37 to 1.42 Å (C–C–C 120 to 122°)", "C7": "3 H at 1.09 Å and 1 C at 1.53 Å", "C12": "1 H at 1.10 Å, 1 N at 1.45 Å and 2 C at 1.51 and 1.53 Å", "C19": "1 H at 1.10 Å, 1 N at 1.27 Å and 1 C at 1.47 Å (N–C–C 122°)", "H1, H2, H3, H4, H5, H6, H7, H8, H9, H10, H11, H12, H13, H14, H15, H16 and H17": "1 C at 1.08 to 1.10 Å", "N": "2 C at 1.27 and 1.45 Å (117° apart)"}, "lowest_mixture_of_other_formulas": [{"formula": "CH4", "space_group": "I-43m", "share_of_atoms": 0.473, "formation_energy_eV_per_atom": -0.258, "structure_is_from": "the Materials Project"}, {"formula": "C", "share_of_atoms": 0.419}, {"formula": "NH3", "space_group": "P2_13", "share_of_atoms": 0.108, "formation_energy_eV_per_atom": -0.365, "structure_is_from": "the Materials Project"}], "energy_above_that_mixture_meV_per_atom": 158}, "measured": ["Measured at 298 K: a = 8.076 Å, b = 7.787 Å, c = 11.776 Å and β = 95.03° (Acta Crystallographica E, 2011; COD 2230063). The relaxed volume is 8.1% smaller. In the measured cell, the relaxed fractional coordinates put every atom but H within 0.21 Å of its measured place, and every H within 0.42 Å. A measured place of H is often rough, above all where it was found with X-rays, which hardly see H and put it too near the atom that it is bonded to."], "notes_on_the_results": {"notes": ["DFT reaches this structure both by itself and after a learned potential has taken the relaxation's first steps. No distortion of lower symmetry was looked for, except any that an order of spins or orbitals brings, so the crystal may be unstable against one.", "Its volume ends 8% smaller than in the measured structure from which it began. The calculation leaves out thermal and zero-point expansion.", "The strongest bonds, judged by their lengths, form separate C₁₉H₁₇N groups, and the shortest contact between those is H–H at 2.18 Å. Between atoms other than H it is C–C at 3.33 Å.", "No moments survive from a start with parallel spins.", "The band gap is direct, at the zone-boundary point k = (0.5, 0, −0.5). The conduction bands are as low at a point near k = (0.5, 0.17, −0.06), to within 0.01 eV. Here k is in the reciprocal axes of the conventional cell."]}, "run_times": {"relaxation_and_ground_state": ["The learned potential PET-MAD, first guess at the structure, which DFT may not use (74 atoms): 61 s on 4 vCPUs (AMD EPYC).", "r²SCAN+rVV10 single point, 2 runs (74 atoms, 18 k-points, spin-polarised): 22 to 27 s each on 16 vCPUs (AMD EPYC).", "r²SCAN+rVV10 relaxation, 4 runs (74 atoms): from 13 s (18 k-points, 2 steps) to 47 s (18 k-points, 13 steps) on 16 vCPUs (AMD EPYC), summing to 1.9 min.", "r²SCAN+rVV10 single point with band energies, 2 runs (74 atoms, 18 k-points): 32 s (bands at 38 k-points) and 49 s (bands at 70 k-points) on 16 vCPUs (AMD EPYC).", "Together these used 70 vCPU-minutes."]}}